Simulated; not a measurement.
{"formula": "LaTi2Al20", "space_group": "Fd-3m", "property": "vacancy", "of": {"defect": "Ti vacancy", "charge": 0}, "method": {"name": "r²SCAN supercell, relaxed in a fixed cell", "program": "dft", "known_error": "In 25 pure metals the vacancy's energy was 0.3 eV from the measured one on average and up to 1.1 eV off; no alloy or metallic compound was checked, and of magnetic compounds only two oxides, whose O vacancies were 0.3 and 0.9 eV too high."}, "notes": ["It is in a supercell of 92 atoms that repeats every 10.4 Å.", "In the compound the chemical potential of Ti is at most its element's, and wherever it is lower, the vacancy costs less by as much."], "values": {"formation_energy_with_its_atom_put_in_its_element_eV": 2.81, "the_same_with_no_atom_moved_eV": 3.2, "element_as": "ω-Ti (space group P6/mmm, lower in r²SCAN than its usual form)", "change_of_net_moment_muB": 0.0}, "structure": {"origin_choice": 2, "cell": {"a": 14.653}, "sites": [["La", "8a", 0.125, 0.125, 0.125], ["Ti", "16d", 0.5, 0.5, 0.5], ["Al", "16c", 0, 0, 0], ["Al", "48f", 0.4873, 0.125, 0.125], ["Al", "96g", 0.0589, 0.0589, 0.3262]], "relaxed_in": "r²SCAN", "starting_structure": "a measured one from the Crystallography Open Database"}, "ground_state": {"method": "r²SCAN", "program": "dft", "energy_above_hull_meV_per_atom": 0, "magnetic_order": "none"}, "notes_on_the_results": {"notes": ["Relaxing moves the nearest atoms: 12 Al by 0.07 Å inwards on average.", "A learned potential (PET-OMat) gave DFT its first guess, and found no other low minimum by pushing the atoms around this vacancy."]}, "run_times": {"this_property": ["The learned potential PET-OMat, relaxations of a supercell with a vacancy (91 atoms, 1 defect position): 54 s on 16 vCPUs (AMD EPYC).", "r²SCAN relaxation in a fixed cell, 2 runs (18 k-points, 4 steps): 26 s (91 atoms) and 32 s (92 atoms) on 16 vCPUs (AMD EPYC).", "r²SCAN single point, 5 runs: from 18 s (46 atoms, 192 k-points) to 67 s (91 atoms, 96 k-points) on 16 vCPUs (AMD EPYC), summing to 3.0 min.", "r²SCAN single point (46 atoms, 36 k-points): 24 s on 4 vCPUs (AMD EPYC).", "Together these used 79 vCPU-minutes.", "Its runs, timed or not, include those on the perfect crystal, but not any shared ones behind its element's energy."]}}